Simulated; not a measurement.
{"formula": "LaCuGa2Al", "space_group": "I-4m2", "property": "relaxed structure and formation energy", "method": {"name": "r²SCAN", "program": "dft", "known_error": "On alloys and other crystals with few anions or none in our tests, it missed measured formation enthalpies by 0.05 eV per atom and volumes by 1.5% on average. Its competing phases and elements may have used any of our builds. Put on one zero, their energies agreed within 0.13 meV per atom in nine of ten, but about one magnetic run in fifty ended in another state."}, "notes": ["A learned potential took the relaxation's first steps, and DFT finished it. No distortion of lower symmetry was looked for, except any that an order of spins or orbitals brings, so the crystal may be unstable against one.", "The hull is built from a list of measured and predicted phases of these elements, in the same method. Most of those were relaxed by a learned potential and then loosely by DFT, which in a few left the potential's cell as it was.", "In our tests the cohesive energies of 22 transition metals missed by 0.4 eV per atom on average, and a compound carries its elements' errors in proportion.", "The states at the Fermi level are averaged over about 0.1 eV.", "The formation energy is relative to double hcp La, fcc Cu, α-Ga and fcc Al.", "Our list of phases has no other structure of this formula, so none was compared."], "structure": {"cell": {"a": 4.213, "c": 10.788}, "sites": [["La", "2a", 0, 0, 0], ["Cu", "2c", 0, 0.5, 0.25], ["Ga", "4e", 0, 0, 0.3822], ["Al", "2d", 0, 0.5, 0.75]], "relaxed_in": "r²SCAN", "before_relaxation": {"source": "a calculated one from the Alexandria database", "space_group": "I-4m2", "cell": {"a": 4.239, "c": 10.83}, "sites": [["La", "2a", 0, 0, 0], ["Cu", "2c", 0, 0.5, 0.25], ["Ga", "4e", 0, 0, 0.3829], ["Al", "2d", 0, 0.5, 0.75]]}}, "values": {"formation_energy_eV_per_atom": -0.58, "energy_above_hull_meV_per_atom": 20, "cohesive_energy_eV_per_atom": 4.0, "band_gap_eV": 0.0, "states_at_fermi_level_per_eV_per_atom": 0.27, "unenhanced_sommerfeld_coefficient_mJ_per_K2_per_mol_of_atoms": 0.64, "density_g_per_cm3": 6.4, "volume_Å3_per_atom": 19.15, "magnetic_order": "none", "dimensions_of_bonding": 3, "is_polar": false, "nearest_neighbours_Å": {"Cu–Ga": 2.54, "Ga–Al": 2.54, "Ga–Ga": 2.54, "La–Ga": 3.24}, "neighbours": {"La": "8 Ga at 3.24 Å, 4 Cu at 3.42 Å and 4 Al at 3.42 Å", "Cu": "4 Ga at 2.54 Å, 4 Al at 2.98 Å and 4 La at 3.42 Å [distorted cuboctahedron]", "Ga": "1 Ga at 2.54 Å, 2 Cu at 2.54 Å, 2 Al at 2.54 Å and 4 La at 3.24 Å", "Al": "4 Ga at 2.54 Å, 4 Cu at 2.98 Å and 4 La at 3.42 Å [distorted cuboctahedron]"}, "lowest_mixture_of_other_formulas": [{"formula": "LaCu6Al5", "space_group": "Fddd", "share_of_atoms": 0.4, "formation_energy_eV_per_atom": -0.406, "structure_is_by_analogy": true}, {"formula": "La3Ga8", "space_group": "Immm", "share_of_atoms": 0.367, "formation_energy_eV_per_atom": -0.727, "structure_is_from": "Alexandria"}, {"formula": "LaGa2Al", "space_group": "C2/m", "share_of_atoms": 0.133, "formation_energy_eV_per_atom": -0.667, "structure_is_by_analogy": true}, {"formula": "LaGa2", "space_group": "P6/mmm", "share_of_atoms": 0.1, "formation_energy_eV_per_atom": -0.819, "structure_is_from": "the Materials Project"}], "energy_above_that_mixture_meV_per_atom": 20}, "notes_on_the_results": {"notes": ["No lower state came from starting with parallel spins."]}, "run_times": {"relaxation_and_ground_state": ["The learned potential PET-MAD, first guess at the structure, which DFT may not use (5 atoms): 16 s on 4 vCPUs (AMD EPYC).", "r²SCAN single point, 5 runs (5 atoms): from 7 s (400 k-points, light settings) to 12 s (400 k-points, spin-polarised, light settings) on 4 vCPUs (AMD EPYC), summing to 50 s.", "r²SCAN relaxation (5 atoms, 400 k-points, 5 steps): 12 s on 4 vCPUs (AMD EPYC).", "r²SCAN single point with band energies (5 atoms, 512 k-points, bands at 187 k-points): 18 s on 4 vCPUs (AMD EPYC).", "Together these used 6.4 vCPU-minutes."]}}